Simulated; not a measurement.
{"subject": "Diffusion of one Ru adatom at a B step (with a triangular microfacet), with Cu in every third site of its edge, of Ru(0001)", "series": ["Ru adatoms at a B step (with a triangular microfacet) of Ru(0001), with a solute in its edge, in which the solute changes"], "substrate": "The cell has CuRu₁₀₇ and one adatom, in 8.07 × 19.12 Å at 90°, and is 24.6 Å high. It was cut from the hcp crystal (a = 2.691 Å in PBEsol, and r²SCAN+rVV10's c/a of 1.577), with close-packed rows along x, and its lowest 54 atoms are held. The slab is the vicinal (1 0 -1 8) face, whose straight steps have no kinks and lie only four or five rows apart. The added element's arrangement is a chosen model, and wasn't compared with others, such as mixed, clustered or misfitted ones. The clean slab was relaxed in each semilocal method, also from one random shake, which found nothing lower by over 0.02 eV. No other reconstruction was tried, whatever the real face does.", "method": {"PBEsol": "Plane-wave PAW in the DFT code, with a cutoff of 420 eV (the middle of a smooth one), 4 × 2 k-points shifted off Γ, Gaussian smearing of 0.15 eV extrapolated to zero, and a dipole correction. Spin is collinear, with a free moment. Each site and saddle is converged to 0.03 eV/Å on DFT's own forces, and each saddle's DFT curvature along its path is negative or nearly zero, unless a doubt says otherwise. Forces had an SCF tolerance of 1e-6 eV an atom, which is looser than the default. Each energy had the default, and the program's search for lower electronic states. In a magnetic slab that search keeps the order of the slab's moments.", "r²SCAN+rVV10": "Converged in the same way at its own lattice constant (+0.2%), with a cutoff of 450 eV. Its points began at PBEsol's, and it had no search of its own for other sites or paths.", "RPBE": "Converged in the same way at its own lattice constant (+1.6%), with a cutoff of 420 eV. Its points began at PBEsol's, and it had no search of its own for other sites or paths.", "search": "The learned potential PET-MAD-S v1.6.0 and then PET-OMAD-S v1.0.0, corrected to this case's 58 PBEsol points, proposed the structures. From 31 unlike places it found 17 sites and traced 22 paths between sites, and 6 exchanges with one surface atom, of which DFT followed the lowest if it came within about 0.6 eV of the hops. Every energy here is DFT's, but which sites a saddle joins, and the stability of each point in other directions, rest on that corrected potential.", "left_out": "The energies have no zero-point or thermal part, and no spin–orbit coupling. The cell is neutral, and the surface has no defects but those named."}, "known_errors": ["Against 5 measured barriers along steps, r²SCAN+rVV10's median error is 35% (0.27 eV), and against 10 measured Ehrlich–Schwoebel barriers it is 0.15 eV (120% of their mean size), with 0.68 eV the worst. PBEsol's are 39% and 136%, and RPBE's 30% and 98%. Always guessing the median measured value would err by 18% and 0.05 eV (44%), so both miss our marks. It was noticed afterwards that one measured descent probably counts from a trap at the step's brink. Counted so, r²SCAN+rVV10's median error falls to 0.10 eV (85%), which still misses. Real steps have kinks, at which descent can be easier. On flat faces, mostly of metals, r²SCAN+rVV10's barriers have a median error of 26% against 87 measurements, which misses our mark of 20%.", "Against 26 measured adsorption energies of metal atoms, nearly all on metals, r²SCAN+rVV10's median error is 26% (0.53 eV; always guessing the measured median gives 15%), and it binds too strongly in 21. That misses our mark of 10%.", "A harder search from other starts, begun on another potential, was made for 7 random cases of this sort (1 slower one had not ended, and may do worse). It changed none of 27 barriers by over 0.03 eV, and 1 more had a value in only one of the searches. Rearranged structures are only met by chance, and it met one over 0.1 eV below the usual search's lowest in none of those cases.", "In 4 random cases at steps, one more layer with a finer k-mesh and more vacuum changed barriers by a mean of 0.02 eV (4% of their mean size) and at most 0.05 eV, and adsorption energies by a mean of 0.01 eV (1% or less of their mean size) and at most 0.01 eV. It changed one case's Ehrlich–Schwoebel barriers by more, from +0.09 to -0.06 eV by a hop, and from -0.07 to -0.16 by exchange. Wider terraces weren't tried. "], "meanings": "An adsorption energy is from the clean slab and the free atom, and is negative where the atom binds. The terrace's hop runs along the step, between the first and second rows behind the edge's own. A barrier for descending counts from the lowest site at the brink, or from the terrace's if the brink has none. An Ehrlich–Schwoebel barrier is the descent's saddle less that of the terrace's hop. In an exchange the adatom takes the place of an atom of the edge, and pushes it out to the step's foot. Exchange on the terrace and along the foot isn't covered, though on some (100) faces it is the terrace's easier move.", "doubts": ["Some of these results are doubtful; see the notes after them."], "energies_eV": {"barrier for hopping along the step's foot": {"PBEsol": 0.95, "r²SCAN+rVV10": 0.806, "RPBE": 0.853}, "barrier for descending by a hop": {"PBEsol": 0.819, "r²SCAN+rVV10": 0.791, "RPBE": 0.683}, "energy at the step's foot, from the terrace": {"PBEsol": -0.621, "r²SCAN+rVV10": -0.624, "RPBE": -0.42}, "adsorption energy at the step's foot": {"PBEsol": -6.815, "r²SCAN+rVV10": -5.809, "RPBE": -5.154}}, "not_found": ["The barrier for descending by exchange isn't given in PBEsol, r²SCAN+rVV10 and RPBE. Its saddle lies 0.32, 0.24 and 0.27 eV above the lowest site, but it begins at another site, and in PBEsol the lowest way to there that was traced takes about 0.45 eV."], "agreement_between_methods": ["The barrier for hopping along the step's foot spans 0.144 eV among these 3 methods, or 17% of their mean size.", "The adsorption energy at the step's foot spans 1.661 eV among these 3 methods, or 28% of their mean size.", "They agree on the sign of each energy that more than one of them gives."], "rates_per_second": {"about": "At 25, 100, 250 and 400 °C, for crossing one copy of that saddle from the site that its barrier counts from, by transition-state theory with no tunnelling or recrossing. Every method takes PBEsol's prefactors, which treat the adatom alone, on a held slab, as a quantum harmonic oscillator. The prefactors haven't been checked against measurements, and an error of 0.1 eV in a barrier changes a rate 49-fold at 25 °C and 5.6-fold at 400 °C.", "hopping on the terrace": {"prefactor": "3.5e12, 3.5e12, 3.4e12, 3.4e12 (from vibrations of 3.5, 3.7 and 6.7 THz at the site, and 4.1 and 6.2 THz across the saddle)", "PBEsol": "1.6e-1, 7.6e1, 8.6e4, 4.2e6", "r²SCAN+rVV10": "2.2e2, 2.5e4, 5.3e6, 1.0e8", "RPBE": "1.1e0, 3.5e2, 2.6e5, 9.9e6", "fastest_over_slowest": "1.4e3, 3.3e2, 62, 25"}, "hopping along the step's foot": {"prefactor": "1.4e12, 1.4e12, 1.4e12, 1.4e12 (from vibrations of 1.8, 3.5 and 6.2 THz at the site, and 4.7 and 5.8 THz across the saddle)", "PBEsol": "1.2e-4, 2.1e-1, 1.0e3, 1.1e5", "r²SCAN+rVV10": "3.4e-2, 1.8e1, 2.4e4, 1.3e6", "RPBE": "5.4e-3, 4.3e0, 8.6e3, 5.8e5", "fastest_over_slowest": "2.7e2, 88, 24, 12"}, "descending by a hop": {"prefactor": "2.7e12, 2.7e12, 2.7e12, 2.7e12 (from vibrations of 3.4, 3.5 and 6.6 THz at the site, and 4.2 and 6.8 THz across the saddle)", "PBEsol": "3.9e-2, 2.4e1, 3.5e4, 2.0e6", "r²SCAN+rVV10": "1.2e-1, 5.7e1, 6.6e4, 3.3e6", "RPBE": "7.8e0, 1.6e3, 7.2e5, 2.1e7", "fastest_over_slowest": "2.0e2, 69, 20, 10"}}, "sites_and_saddles_in_PBEsol": {"terrace site": {"nearest_neighbours_A": "1 Ru at 2.34, 2 Ru at 2.37", "distance_beyond_the_edge's_row_A": -3.71, "height_over_the_edge's_row_A": 1.75, "most_displaced_atom_of_the_slab": "Ru, by 0.17 Å", "adatom's_Bader_charge_e": -0.05, "adatom's_Hirshfeld_moment_muB": 0.0, "change_in_the_work_function_eV": -0.27, "atoms_around_the_adatom_A": "Ru 0.00 0.00 0.00; Ru 0.00 1.98 -1.25; Ru 1.45 -0.51 -1.80; Ru -1.46 -0.51 -1.80; Ru 2.71 1.82 -1.33; Ru -2.71 1.82 -1.33; Ru 0.00 -2.74 -2.36; Ru 0.00 0.78 -3.66"}, "saddle on the terrace": {"nearest_neighbours_A": "1 Ru at 2.28, 1 Ru at 2.30, 1 Ru at 2.63", "distance_beyond_the_edge's_row_A": -3.2, "height_over_the_edge's_row_A": 1.73, "most_displaced_atom_of_the_slab": "Ru, by 0.28 Å", "adatom's_Bader_charge_e": -0.06, "adatom's_Hirshfeld_moment_muB": 0.0, "change_in_the_work_function_eV": -0.24, "adatom's_rough_share_of_the_motion_along_the_path": 0.9, "atoms_around_the_adatom_A": "Ru 0.00 0.00 0.00; Ru 1.03 1.53 -1.34; Ru -0.58 -1.10 -1.93; Ru -1.81 1.37 -1.33; Ru 2.22 -0.96 -1.90; Ru -0.45 3.56 -0.96; Ru 0.88 0.29 -3.73; Ru -3.20 -0.93 -1.93; Ru 3.60 1.33 -1.44; Ru 0.88 -3.21 -2.47; Ru -0.44 2.55 -3.25; Ru -1.80 0.28 -3.76"}, "site at the brink": {"energy_over_the_terrace_site_eV": 0.266, "nearest_neighbours_A": "1 Ru at 2.35, 1 Ru at 2.36, 1 Ru at 2.37", "distance_beyond_the_edge's_row_A": -1.4, "height_over_the_edge's_row_A": 1.73, "most_displaced_atom_of_the_slab": "Ru, by 0.15 Å", "adatom's_Bader_charge_e": -0.07, "adatom's_Hirshfeld_moment_muB": 0.0, "change_in_the_work_function_eV": -0.25, "atoms_around_the_adatom_A": "Ru 0.00 0.00 0.00; Ru -0.01 1.89 -1.41; Ru 1.45 -0.52 -1.79; Ru -1.46 -0.51 -1.80; Ru -2.62 1.77 -1.36; Cu 2.72 1.78 -1.31; Ru 0.01 -2.70 -2.33; Ru 0.02 0.77 -3.66"}, "saddle of the descent by a hop": {"energy_over_the_terrace_site_eV": 1.086, "nearest_neighbours_A": "2 Ru at 2.26", "distance_beyond_the_edge's_row_A": 0.82, "height_over_the_edge's_row_A": 1.48, "most_displaced_atom_of_the_slab": "Ru, by 0.19 Å", "adatom's_Bader_charge_e": -0.04, "adatom's_Hirshfeld_moment_muB": 0.0, "change_in_the_work_function_eV": -0.23, "adatom's_rough_share_of_the_motion_along_the_path": 0.94, "atoms_around_the_adatom_A": "Ru 0.00 0.00 0.00; Ru -1.50 -0.48 -1.62; Ru 1.50 -0.48 -1.62; Ru 0.00 -2.62 -2.05; Ru 0.00 0.89 -3.31; Ru -2.70 -2.70 -2.08; Ru 2.70 -2.70 -2.08; Cu -4.04 -0.46 -1.56"}, "saddle of the descent by exchange, whose barrier isn't given": {"energy_over_the_terrace_site_eV": 0.584, "nearest_neighbours_A": "2 Ru at 2.35, 1 Cu at 2.38", "distance_beyond_the_edge's_row_A": -0.94, "height_over_the_edge's_row_A": 1.39, "most_displaced_atom_of_the_slab": "Cu, by 0.97 Å, with its neighbours 1 Ru at 2.38, 2 Ru at 2.48 Å", "adatom's_Bader_charge_e": -0.08, "adatom's_Hirshfeld_moment_muB": 0.65, "cell's_moment_muB": 0.84, "change_in_the_work_function_eV": -0.16, "adatom's_rough_share_of_the_motion_along_the_path": 0.4, "atoms_around_the_adatom_A": "Ru 0.00 0.00 0.00; Ru 1.42 -1.00 -1.59; Ru -1.42 -1.00 -1.59; Cu 0.00 2.20 -0.92; Ru -2.71 1.23 -1.10; Ru 2.71 1.23 -1.10; Ru 0.00 0.29 -3.41; Ru 0.00 -3.25 -2.11; Ru 1.37 2.58 -2.94; Ru -1.37 2.58 -2.94"}, "site at the step's foot": {"energy_over_the_terrace_site_eV": -0.621, "nearest_neighbours_A": "1 Ru at 2.47, 1 Ru at 2.48, 1 Ru at 2.49, 1 Ru at 2.64, 1 Ru at 2.65", "distance_beyond_the_edge's_row_A": 2.39, "height_over_the_edge's_row_A": -0.11, "most_displaced_atom_of_the_slab": "Ru, by 0.11 Å", "adatom's_Bader_charge_e": -0.06, "adatom's_Hirshfeld_moment_muB": 0.0, "change_in_the_work_function_eV": -0.06, "atoms_around_the_adatom_A": "Ru 0.00 0.00 0.00; Ru 0.00 -1.05 -2.23; Ru -1.38 1.25 -1.64; Ru 1.39 1.25 -1.64; Ru -1.28 -2.27 -0.42; Ru 1.29 -2.27 -0.42; Ru -2.72 -1.00 -2.18; Ru 2.72 -1.00 -2.18; Ru 0.00 3.56 -1.21; Ru 0.00 0.97 -3.89"}, "saddle along the step's foot": {"energy_over_the_terrace_site_eV": 0.329, "nearest_neighbours_A": "1 Ru at 2.31, 1 Cu at 2.38, 2 Ru at 2.61", "distance_beyond_the_edge's_row_A": 2.12, "height_over_the_edge's_row_A": -0.03, "most_displaced_atom_of_the_slab": "Cu, by 0.33 Å", "adatom's_Bader_charge_e": -0.05, "adatom's_Hirshfeld_moment_muB": 0.0, "change_in_the_work_function_eV": -0.11, "adatom's_rough_share_of_the_motion_along_the_path": 0.89, "atoms_around_the_adatom_A": "Ru 0.00 0.00 0.00; Ru 0.00 1.54 -1.72; Cu 0.00 -2.36 -0.26; Ru -1.30 -0.75 -2.13; Ru 1.30 -0.75 -2.13; Ru -2.71 -2.07 -0.40; Ru 2.71 -2.07 -0.40; Ru -2.69 1.52 -1.72; Ru 2.69 1.52 -1.72; Ru 0.00 -3.04 -2.75"}}, "clean_surface": {"work_function_eV": {"PBEsol": 4.85, "r²SCAN+rVV10": 4.82, "RPBE": 4.54}, "largest_Hirshfeld_moment_of_an_atom_muB": {"PBEsol": 0.0, "r²SCAN+rVV10": 0.91, "RPBE": 0.0}}, "free_atom": {"moment_muB": {"PBEsol": 4.0, "r²SCAN+rVV10": 4.0, "RPBE": 4.0}}, "notes_on_the_results": {"doubts": ["For the terrace site, saddle on the terrace, saddle of the descent by a hop, site at the step's foot and saddle along the step's foot, the program warned in r²SCAN+rVV10 that it couldn't confirm the electronic state as the lowest.", "The methods give the adatom unlike spins at its lowest site, with 0.0 μB in PBEsol, 1.6 μB in r²SCAN+rVV10 and 0.0 μB in RPBE.", "The clean slab is magnetic in r²SCAN+rVV10 (up to 0.91 μB on an atom), but not in PBEsol and RPBE. That magnetism may be an error of the functional, which its values then carry."]}, "run_times": ["r²SCAN+rVV10 relaxation of a bulk metal in the DFT code (2 atoms): 12 s on 8 vCPUs (AMD EPYC).", "r²SCAN+rVV10 relaxation of a clean slab (108 atoms): 8,527 s on 16 vCPUs (AMD EPYC).", "PBEsol relaxation of a bulk metal in the DFT code (2 atoms): 8 s on 8 vCPUs (AMD EPYC).", "PBEsol relaxation of a clean slab, 2 runs (108 atoms): 380 to 957 s each on 16 vCPUs (AMD EPYC).", "search for sites and paths on the learned potential PET-MAD-S v1.6.0 (109 atoms): 1,092 s on 8 vCPUs (AMD EPYC).", "PBEsol single points that steer the search in the DFT code, 12 runs (109 atoms): 224 to 667 s each on 16 vCPUs (AMD EPYC).", "search for sites and paths on the learned potential PET-OMAD-S v1.0.0, corrected to the DFT points so far, 5 runs (109 atoms): 259 to 833 s each on 8 vCPUs (AMD EPYC, Intel Xeon).", "search for sites and paths on the learned potential PET-OMAD-S v1.0.0, corrected to the DFT points so far, 2 runs (109 atoms): 606 to 632 s each on 16 vCPUs (AMD EPYC).", "PBEsol points that settle a minimum, and its search for lower states, in the DFT code, 3 runs (109 atoms): 686 to 1,413 s each on 16 vCPUs (AMD EPYC, Intel Xeon).", "PBEsol points that settle a saddle, and its search for lower states, in the DFT code, 6 runs (109 atoms): 1,204 to 3,360 s each on 16 vCPUs (AMD EPYC, Intel Xeon).", "PBEsol single point of a clean slab, with the search for lower states, in the DFT code (108 atoms): 492 s on 16 vCPUs (AMD EPYC).", "PBEsol states of a free atom in the DFT code (1 atoms): 14 s on 8 vCPUs (AMD EPYC).", "PBEsol single points for the adatom's vibrations in the DFT code, 6 runs (109 atoms): 340 to 652 s each on 16 vCPUs (AMD EPYC, Intel Xeon).", "r²SCAN+rVV10 single point of a clean slab, with the search for lower states, in the DFT code (108 atoms): 10,607 s on 16 vCPUs (AMD EPYC).", "r²SCAN+rVV10 states of a free atom in the DFT code (1 atoms): 40 s on 8 vCPUs (AMD EPYC).", "r²SCAN+rVV10 points that settle a minimum, and its search for lower states, in the DFT code, 3 runs (109 atoms): 1,441 to 6,102 s each on 32 vCPUs (AMD EPYC, Intel Xeon).", "r²SCAN+rVV10 points that settle a saddle, and its search for lower states, in the DFT code, 6 runs (109 atoms): 3,361 to 8,735 s each on 32 vCPUs (AMD EPYC, Intel Xeon).", "RPBE relaxation of a bulk metal in the DFT code (2 atoms): 8 s on 8 vCPUs (AMD EPYC).", "RPBE relaxation of a clean slab, 2 runs (108 atoms): 503 to 758 s each on 16 vCPUs (AMD EPYC, Intel Xeon).", "RPBE single point of a clean slab, with the search for lower states, in the DFT code (108 atoms): 652 s on 16 vCPUs (AMD EPYC).", "RPBE states of a free atom in the DFT code (1 atoms): 16 s on 8 vCPUs (AMD EPYC).", "RPBE points that settle a minimum, and its search for lower states, in the DFT code, 3 runs (109 atoms): 1,019 to 1,533 s each on 16 vCPUs (AMD EPYC, Intel Xeon).", "RPBE points that settle a saddle, and its search for lower states, in the DFT code, 6 runs (109 atoms): 670 to 5,996 s each on 16 vCPUs (AMD EPYC, Intel Xeon).", "PBEsol single points that steer the search in the DFT code (109 atoms): 27 s on one H100.", "PBEsol points that settle a saddle, and its search for lower states, in the DFT code (109 atoms): 64 s on one H100."]}